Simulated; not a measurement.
{"formula": "KCu3Te2", "space_group": "C2/m", "property": "point defect", "of": {"defect": "Sb on Te's site", "site": ["Te", "4i", 0.2034, 0, 0.6993]}, "method": {"name": "r²SCAN supercell at one k-point, searched from several starting structures in PBEsol, corrected for its size, and set against HSE06's band edges", "program": "VASP 6.6.1, with our DFT code for the band edges and the permittivity, and pydefect 0.10.1 for the correction", "known_error": "Twenty-four acceptors' levels were 0.26 eV from measured ones on average, and mostly too deep; formation energies were 0.5 eV off for Schottky and Frenkel pairs, nearly all in halides, and a like calculation of neutral oxygen vacancies was 0.8 eV off."}, "notes": ["Only the nearest neighbours are listed, so longer bonds may be left out.", "The remaining notes are on the crystal's structure and ground state.", "r²SCAN puts Cu's and Ag's filled d levels too high, so such a compound's gap is typically 0.6 to 1.1 eV too narrow, and can close."], "structure": {"cell": {"a": 16.455, "b": 4.233, "c": 8.694, "beta": 111.02}, "sites": [["K", "4i", 0.1312, 0, 0.0438], ["Cu", "4i", 0.0863, 0, 0.4147], ["Cu", "4i", 0.3004, 0, 0.5227], ["Cu", "4i", 0.4173, 0, 0.4094], ["Te", "4i", 0.2034, 0, 0.6993], ["Te", "4i", 0.4782, 0, 0.7513]], "relaxed_in": "r²SCAN", "starting_structure": "a measured one from the Crystallography Open Database"}, "values": {"host_band_gap_eV": 1.36, "stable_charges": [0, -1], "transition_levels": [{"charges": "0/-1", "above_valence_band_eV": 0.03, "below_conduction_band_eV": 1.33, "kind": "shallow acceptor"}], "formation_energy_with_fermi_level_at_valence_band_top_eV": {"0": 0.89, "-1": 0.92}, "formation_energy_with_fermi_level_in_mid_gap_eV": 0.24, "growth_for_these_energies": {"favours_the_defect": "most", "chemical_potentials_from_elements_at_0_K_eV": {"Sb": 0.0, "Te": -0.29}, "in_equilibrium_with": ["the phases into which the crystal would decompose, in its place", "elemental Cu", "elemental Sb", "solid KCu₂Te₂ (structure by analogy)", "solid K₃SbTe₃ from the Materials Project"]}}, "ground_state": {"method": "r²SCAN", "program": "our DFT code", "energy_above_hull_meV_per_atom": 20, "magnetic_order": "none"}, "notes_on_the_results": {"notes": ["Charges from +1 to −1 were calculated, in a supercell of 48 atoms whose images lie 9.8 Å apart. There, at one mean-value k-point, away from Γ, VASP relaxed nine defect structures with PBEsol, and then, with r²SCAN, the best at each charge that the defect held. A relaxation stops, often at its first step in the second functional, once it is predicted to gain under 4 meV more in the first or 8 meV in the second, and that gain is counted. One that runs out of steps may have up to 50 meV left. The size correction (after Kumagai and Oba) uses a static permittivity taken as 10 to 20 by axis. In our DFT code's perturbation theory with r²SCAN a polar vibration is too near zero in frequency to fix the permittivity, and that vibration is taken as real and very soft. Of two sites it is on the one that is lowest at a charge of −1, by 0.30 eV in PBEsol. Its other charges were started only there, and on another site its levels may differ.", "Aligned by the mean electrostatic potential, HSE06's valence-band top lies 0.41 eV below r²SCAN's, and its conduction-band bottom 0.07 eV above r²SCAN's, whose gap is 0.88 eV with the supercell's settings. These values leave out spin–orbit coupling, which narrows the ground state's gap by 0.06 eV. Unless it is said below, a deep level stays put while those edges move, so its depth changes by that edge's shift.", "The level (0/−1) is shallow: no deeper state of its hole was found by a search that began in PBEsol, and a hydrogen-like model with a calculated band mass of 0.4 free-electron masses binds it by roughly 0.031 eV.", "At a charge of −1, it has 6 Cu at 2.55 to 2.75 Å and 3 K at 3.50 to 3.54 Å, where Te had 6 Cu at 2.53 to 2.85 Å and 3 K at 3.54 to 3.60 Å.", "These energies put the crystal 20 meV per atom above its competing phases of other formulas, which is within the functional's error, so it is taken as level with them, which narrows the chemical potentials' range or fixes them.", "With the Fermi level less than 0.44 eV below the conduction-band bottom its energy is below zero, so it would form until it had pushed the Fermi level back."]}, "run_times": {"this_property": ["Our DFT code, r²SCAN single point (12 atoms, 36 k-points): 8 s on 4 vCPUs (Intel Xeon 6975P-C).", "Our DFT code, HSE06 single point with band energies (12 atoms, 60 k-points, bands at 3 k-points): 1.7 min on 16 vCPUs (AMD EPYC 9R45).", "Our DFT code, HSE06 single point (12 atoms, 60 k-points): 71 s on 16 vCPUs (AMD EPYC 9R45).", "Our DFT code, r²SCAN single point with band energies (12 atoms, 80 k-points, bands at 4 k-points): 5 s on 16 vCPUs (Intel Xeon).", "Our DFT code, r²SCAN DFPT Γ-point phonons, permittivity and Born charges with their ground state (12 atoms, 96 k-points, further k-points of its own for the field's response): 2.1 min on 16 vCPUs (Intel Xeon).", "pydefect, finite-size charge corrections, 8 runs: 2 to 3 s each on 4 vCPUs (AMD EPYC), summing to 20 s.", "Its runs, timed or not, include those on the perfect crystal, and any on an element, but not those behind its hull of competing phases."]}}